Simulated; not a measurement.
{"formula": "ZnGa2S4", "space_group": "P-42m", "property": "point defect", "of": {"defect": "F on S's site"}, "method": {"name": "HSE06 supercell at one k-point, with the atoms held where r²SCAN left them after a search in PBEsol, and corrected for its size", "program": "VASP 6.6.1, with our DFT code for the band gap and the permittivities, and pydefect 0.10.1 for the correction"}, "notes": ["Charges from +1 to −1 were calculated, in a supercell of 56 atoms whose images lie 10.8 Å apart. There, at one mean-value k-point, away from Γ, VASP relaxed eleven defect structures with PBEsol, and then, with r²SCAN, the best at each charge that the defect held. A relaxation stops, often at its first step in the second functional, once it is predicted to gain under 4 meV more in the first or 8 meV in the second, and that gain is counted. One that runs out of steps may have up to 50 meV left. The size correction (after Kumagai and Oba) uses a static permittivity of 8.5 to 9.1 by axis.", "Only the nearest neighbours are listed, so longer bonds may be left out.", "The remaining notes are on the crystal's structure and ground state.", "A real form can lie above another if it is made at high pressure or temperature. DFT can also misrank two forms, as r²SCAN puts rutile above anatase, and hcp Co above bcc.", "The gap in r²SCAN is typically 20 to 30% too narrow, by our tests."], "caution": "Some of these results are doubtful; see the notes after them.", "values": {"host_band_gap_eV": 3.17, "stable_charges": [1, -1], "further_charges_may_be_stable": true, "transition_levels": [{"charges": "+1/-1", "above_valence_band_eV": 2.38, "below_conduction_band_eV": 0.8}]}, "structure": {"cell": {"a": 5.191, "c": 5.387}, "sites": [["Zn", "1a", 0, 0, 0], ["Ga", "2f", 0.5, 0, 0.5], ["S", "4n", 0.2621, 0.2621, 0.2453]], "relaxed_in": "r²SCAN", "starting_structure": "a calculated one from the Materials Project"}, "ground_state": {"method": "r²SCAN", "program": "our DFT code", "energy_above_hull_meV_per_atom": 9, "magnetic_order": "none"}, "notes_on_the_results": {"notes": ["VASP then ran HSE06 on three of the defect's structures and on the perfect cell, with the atoms held. Those are the states that were stable in r²SCAN or might become so, and the hybrid hasn't tested any other charge. The valence-band top is the perfect cell's highest level, moved by r²SCAN's step from its k-point to the true top, and the gap of 3.2 eV is HSE06's by our DFT code.", "As the Fermi level rises through the gap, the defect's charge goes from +1 to −1. (+1/−1) lies 2.38 eV above the valence-band top and 0.80 eV below the conduction-band bottom. It takes more than one electron at once, but there the charge 0 lies 0.09 eV higher, so near that a negative U isn't shown.", "Counting from the valence-band top, the study from r²SCAN's energies, in the same gap, has (+1/−1) at 2.26 eV.", "At a charge of +1, it has 2 Ga at 2.00 Å, where S had 2 Ga at 2.29 Å and 1 Zn at 2.33 Å (of which 1 Zn is now 3.25 Å away), and lies 0.8 Å off the site. At a charge of −1, it has 1 Zn at 1.97 Å and 1 Ga at 1.99 Å, where S had 2 Ga at 2.29 Å and 1 Zn at 2.33 Å (of which 1 Ga is now 2.99 Å away), and lies 1.0 Å off the site.", "HSE06 often makes so wide a gap too narrow, by a few tenths of an eV or, in the widest, by over 2 eV, so levels may lie further from one edge or both than is given, and one just inside the true gap may be missed.", "The remaining notes are on the crystal's structure and ground state.", "The crystal lies 9 meV per atom above another structure of this formula, one from the Materials Project in space group I-4."], "on_the_method": {"known_error": "Twenty donors' levels were 0.13 eV from measured ones on average, but the eight deeper than 0.1 eV were 0.3 off and the worst 1.2."}}, "run_times": {"this_property": ["Our DFT code, r²SCAN single point (7 atoms, 54 k-points): 8 s on 4 vCPUs (Intel Xeon).", "Our DFT code, HSE06 single point with band energies, 2 runs (7 atoms, 54 k-points): 19 s (bands at 1 k-point) and 43 s (bands at 4 k-points) on 16 vCPUs (Intel Xeon).", "Our DFT code, r²SCAN single point with band energies (7 atoms, 128 k-points, bands at 4 k-points): 9 s on 4 vCPUs (Intel Xeon).", "Our DFT code, r²SCAN DFPT Γ-point phonons, permittivity and Born charges with their ground state (7 atoms, 96 k-points, further k-points of its own for the field's response): 44 s on 4 vCPUs (AMD EPYC 9R45).", "pydefect, finite-size charge corrections, 12 runs: 2 to 3 s each on 4 vCPUs, summing to 26 s.", "Its runs, timed or not, include those on the perfect crystal, and the semilocal search for the defect's structures."]}}